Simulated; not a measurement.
{"formula": "FeP4", "space_group": "P2_1/c", "property": "relaxed structure and ground state", "method": {"name": "rev-vdW-DF2", "program": "VASP 6.6.1", "in_general": "The crystal is relaxed with density functional theory in VASP, a plane-wave PAW code, using rev-vdW-DF2, a nonlocal van der Waals functional, with spin. DFT starts from a learned potential's guess (PET-MAD or PET-OMat) where that lies near the starting structure, and from the starting structure too where the guess goes far. A few collinear magnetic orders are tried wherever a moment survives, and the relaxation keeps the starting symmetry unless such an order lowers it. All this is at 0 K, for perfectly ordered crystals, without zero-point energy, spin–orbit coupling or a Hubbard U. VASP gives the energies, forces and stresses, and our own optimiser moves the atoms and the cell, with the stress corrected for the finite cutoff."}, "structure": {"cell": {"a": 4.616, "b": 13.676, "c": 7.004, "beta": 101.55}, "sites": [["Fe", "2a", 0, 0, 0], ["Fe", "4e", 0.1419, 0.17, 0.3808], ["P", "4e", 0.0693, 0.7248, 0.8654], ["P", "4e", 0.1942, 0.554, 0.2503], ["P", "4e", 0.2618, 0.6123, 0.695], ["P", "4e", 0.3442, 0.1071, 0.1457], ["P", "4e", 0.3674, 0.0562, 0.5699], ["P", "4e", 0.4926, 0.22, 0.9674]], "relaxed_in": "rev-vdW-DF2", "starting_structure": "a calculated one from the Materials Project", "before_relaxation": {"space_group": "P2_1/c", "cell": {"a": 4.608, "b": 13.618, "c": 6.985, "beta": 101.53}, "sites": [["Fe", "2a", 0, 0, 0], ["Fe", "4e", 0.1422, 0.1695, 0.3813], ["P", "4e", 0.0733, 0.7249, 0.8643], ["P", "4e", 0.1967, 0.5535, 0.2505], ["P", "4e", 0.264, 0.613, 0.6954], ["P", "4e", 0.3458, 0.1073, 0.1465], ["P", "4e", 0.3687, 0.0559, 0.5707], ["P", "4e", 0.4926, 0.2193, 0.9687]]}}, "values": {"volume_Å3_per_atom": 14.44, "density_g_per_cm3": 4.13, "formation_energy_eV_per_atom": -0.428, "band_gap_eV": 0.89, "least_direct_gap_eV": 0.93, "magnetic_order": "none"}, "notes_on_the_results": {"notes": ["Relaxed FeP₄: space group P2_1/c, 30 atoms in the primitive cell, 14.44 Å³ per atom, 4.13 g/cm³", "Neighbours: Fe1 and Fe2 have 6 P at 2.17 to 2.32 Å [FeP₆ octahedron, angles 78 to 102°]. P1, P2 and P4 have 2 P at 2.18 to 2.25 Å and 2 Fe at 2.22 to 2.32 Å. P3, P5 and P6 have 3 P at 2.18 to 2.30 Å and 1 Fe at 2.17 to 2.24 Å. The shortest Fe–Fe distance is 3.50 Å.", "Formation energy: −0.428 eV per atom, from ferromagnetic bcc Fe (space group Im-3m) and black P (space group Cmce; measured enthalpies usually start from red P or else from white P, which lies higher).", "Magnetism: no moments survive from a start with parallel spins.", "Band gap (rev-vdW-DF2): 0.89 eV, indirect, from a point near k = (0.19, 0, −0.41) to a point near k = (0.19, 0, −0.25). At their nearest, the two edges' k-points lie 0.14 Å⁻¹ apart. The least direct gap is 0.93 eV, at a point near k = (0.22, 0, −0.33). Here k is in the reciprocal axes of the conventional cell."]}, "run_times": {"this_calculation": ["The learned potential PET-OMat, first guess at the structure, which DFT may not use (30 atoms): 12 s on 4 vCPUs (AMD EPYC).", "VASP, rev-vdW-DF2 single point, 2 runs (30 atoms): 2.5 min (12 k-points, spin-polarised, light settings) and 2.9 min (56 k-points) on 32 vCPUs.", "The learned potential PET-OMat, finite-difference Hessian to precondition DFT's relaxation (30 atoms): 11 s on 4 vCPUs (AMD EPYC).", "VASP, rev-vdW-DF2 relaxation (30 atoms, 12 k-points, 8 steps): 8.7 min on 32 vCPUs (AMD EPYC).", "VASP, rev-vdW-DF2 single point with band energies (30 atoms, 56 k-points, bands at 157 k-points): 15 min on 32 vCPUs (Intel Xeon).", "Together these used 15 vCPU-hours."]}}